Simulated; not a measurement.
{"material": "amorphous Mg₀.₆Ga₀.₄O₁.₂ on monolayer WSe₂", "family": "amorphous insulators on monolayer channels", "design": {"channel": "WSe2", "host": "Mg", "guest": "Ga", "share": 0.4, "nitrogen": 0}, "what": "one periodic stack of amorphous Mg₀.₆Ga₀.₄O₁.₂ and monolayer WSe₂, with two interfaces", "formula": "Ga28Mg42W12H8O88Se24", "method": "A stack is periodic, with one perfect trigonal prismatic sheet of 12 formula units between the two faces of a film of the insulator. The film was melted and quenched alone by the learned potential PET-MAD, with every mass set to 25 u, and four hydrogens on each face, which extra anions balance (two H₂O in an oxide). Restraints kept it within 21 Å, the anions apart, and each hydrogen on an anion near its face. That potential, with D3's dispersion, laid the sheet on the film and set the stack's height. Then r²SCAN+rVV10 relaxed its atoms for up to about eight steps at Γ, and r²SCAN at one other k-point lined up the sheet and the film's middle by the potentials at their atoms. The insulator's edges are medians over 6 cells of the glass alone, which PET-MAD quenched and r²SCAN relaxed. They are from PBE0 with 1/ε∞ of exact exchange, in one snapshot of PET-MAD's zero-point and 300 K vibrations. The sheet is cut from the 2H crystal, as r²SCAN+rVV10 relaxes that. Its edges are the free sheet's in HSE06, each moved as spin–orbit coupling moves r²SCAN's. The code is our DFT code, but for the crystal, the spin–orbit shifts and the glass's ε∞, which are VASP's.", "check_against_measurements": {"summary": "This method failed its check, against 20 barriers for holes by photoemission on MoS₂ and WS₂ of one or more layers. A change of insulator was 1.31 eV off (root mean square), where 0.5 was allowed and predicting no change gives 1.28. The values were 1.0 eV off, and the worst, one each of TiO₂ and ZnO, 2.5 eV. Three changes of channel on silica were 0.95 eV off, against 0.57. Six conduction edges by internal photoemission were from 0.4 eV too low to 1.4 eV too high. These figures are from before hydrogen was tethered to the anions in the melt. The channel's gap, which the barrier for electrons subtracts, is unchecked, as are the density, the permittivity and the bonds.", "properties": {}}, "caveats": ["The barriers rest on the dipoles of the film's faces, which the potential and the assumed amount of hydrogen set, and the standard errors leave that out. The potential feels no long-range field, and nothing keeps a film unpolarised. So a stack's barriers are for the film's middle, between faces whose own can differ by 2 eV. An insulator that is grown on a sheet may meet it quite differently, and its screening of the sheet's gap isn't included.", "A stack has a gap if r²SCAN gives it over 0.3 eV at its one k-point. The others are averaged in, and the mean is unsound if they are the majority.", "By our own rule, a cell is partly crystallised if its cations' strongest Bragg peak is over half a perfect crystal's. Glassy ones have 0.15 to 0.4 of it, and some lie between.", "The hybrid's gaps of these glasses can miss those of real films by about 2 eV either way. Silica's is 9.9 eV against a measured 8.9 (Afanas'ev and Stesmans, 2000).", "The quick quench leaves defects in some films, such as molecules of water, or silicon with under four anions."], "this_stack": {"electron_barrier_ev": 1.522, "hole_barrier_ev": 2.032, "r2scan_gap_at_one_k_point_ev": 2.286}, "mean_of_all_stacks": {"electron_barrier_ev": 1.12, "hole_barrier_ev": 2.432, "percent_with_a_gap": 100.0}, "partly_crystallised": false, "strongest_bragg_peak_of_the_cations": 0.189, "closest_pair_across_without_hydrogen": {"atoms": "Se–O", "angstrom": 3.16}, "hydrogens_on_no_anion": 0, "oxygens_with_two_or_more_hydrogens": 0, "quench_ps": 14.7, "structure_from_learned_potential": {"lattice_angstrom": [[11.424, 0.0, 0.0], [-5.712, 9.894, 0.0], [0.0, 0.0, 25.916]], "sites_fractional": [["W", 0.1641, 0.6447, 0.058], ["Se", 0.8306, 0.3124, 0.9941], ["Se", 0.8295, 0.3123, 0.1228], ["W", 0.3296, 0.9801, 0.0577], ["Se", 0.9977, 0.6458, 0.9948], ["Se", 0.9975, 0.6456, 0.1212], ["W", 0.1634, 0.1465, 0.0589], ["Se", 0.8295, 0.8129, 0.9948], ["Se", 0.8318, 0.814, 0.1235], ["W", 0.3288, 0.4783, 0.0596], ["Se", 0.9969, 0.1462, 0.9945], ["Se", 0.9966, 0.1465, 0.1231], ["W", 0.4986, 0.8149, 0.0586], ["Se", 0.1639, 0.4779, 0.9943], ["Se", 0.1626, 0.4797, 0.1234], ["W", 0.4971, 0.3134, 0.0589], ["Se", 0.1625, 0.9802, 0.994], ["Se", 0.164, 0.9793, 0.1227], ["W", 0.6651, 0.6467, 0.0599], ["Se", 0.3306, 0.3133, 0.9949], ["Se", 0.3302, 0.3123, 0.1234], ["W", 0.8301, 0.9798, 0.0589], ["Se", 0.497, 0.6456, 0.9972], ["Se", 0.4969, 0.6475, 0.1234], ["W", 0.6642, 0.1459, 0.0583], ["Se", 0.3308, 0.8128, 0.9939], ["Se", 0.3299, 0.8132, 0.1205], ["W", 0.8295, 0.4782, 0.0585], ["Se", 0.4976, 0.1473, 0.9939], ["Se", 0.4965, 0.1449, 0.1218], ["W", 0.9971, 0.8138, 0.0585], ["Se", 0.6636, 0.4806, 0.9948], ["Se", 0.6643, 0.4788, 0.1233], ["W", 0.9968, 0.3129, 0.0588], ["Se", 0.6647, 0.98, 0.9941], ["Se", 0.6636, 0.98, 0.1229], ["O", 0.4083, 0.8301, 0.8642], ["O", 0.7217, 0.9356, 0.8738], ["Ga", 0.1635, 0.0269, 0.5828], ["O", 0.2321, 0.2893, 0.868], ["O", 0.3719, 0.7853, 0.5807], ["Mg", 0.6539, 0.1182, 0.4779], ["O", 0.9305, 0.3925, 0.8599], ["Ga", 0.2886, 0.0186, 0.3625], ["O", 0.6514, 0.4792, 0.4051], ["O", 0.5815, 0.5511, 0.4906], ["O", 0.9535, 0.2416, 0.6694], ["O", 0.459, 0.6856, 0.692], ["Mg", 0.3182, 0.6691, 0.6449], ["Ga", 0.2476, 0.6899, 0.833], ["Ga", 0.6842, 0.1436, 0.7885], ["Mg", 0.4462, 0.3047, 0.6716], ["Mg", 0.9531, 0.6476, 0.3793], ["O", 0.516, 0.7464, 0.4915], ["Mg", 0.472, 0.8392, 0.7389], ["O", 0.9504, 0.9117, 0.8177], ["Mg", 0.7841, 0.4613, 0.7353], ["Mg", 0.2015, 0.8129, 0.2876], ["O", 0.6671, 0.2685, 0.4378], ["O", 0.4077, 0.2399, 0.4964], ["O", 0.5339, 0.6352, 0.8794], ["Mg", 0.8684, 0.402, 0.4403], ["Ga", 0.6583, 0.3351, 0.3707], ["O", 0.0735, 0.9272, 0.6392], ["O", 0.2307, 0.1516, 0.7758], ["Ga", 0.2741, 0.4091, 0.3603], ["O", 0.3508, 0.6645, 0.3938], ["O", 0.2753, 0.2365, 0.2627], ["Mg", 0.8193, 0.1264, 0.6061], ["O", 0.0614, 0.6586, 0.55], ["Mg", 0.8975, 0.8831, 0.6659], ["Mg", 0.7279, 0.917, 0.4648], ["Ga", 0.5075, 0.6114, 0.5383], ["O", 0.0443, 0.5793, 0.4292], ["O", 0.8505, 0.4451, 0.3631], ["O", 0.6623, 0.1384, 0.861], ["O", 0.1671, 0.9013, 0.7438], ["O", 0.6807, 0.0851, 0.2382], ["O", 0.633, 0.4236, 0.3044], ["O", 0.458, 0.2127, 0.8252], ["O", 0.1511, 0.2167, 0.3654], ["Mg", 0.2497, 0.9657, 0.6699], ["Ga", 0.9073, 0.5444, 0.8454], ["O", 0.609, 0.795, 0.7873], ["O", 0.8178, 0.8306, 0.498], ["Ga", 0.9532, 0.1712, 0.7316], ["Ga", 0.9882, 0.1777, 0.3979], ["O", 0.7743, 0.0679, 0.5184], ["Mg", 0.4741, 0.6121, 0.4313], ["O", 0.6102, 0.456, 0.7113], ["O", 0.7734, 0.4468, 0.5173], ["Mg", 0.4481, 0.0266, 0.8549], ["O", 0.3675, 0.9213, 0.3408], ["O", 0.3149, 0.9991, 0.5961], ["O", 0.2924, 0.3349, 0.6853], ["O", 0.7283, 0.2644, 0.7358], ["Ga", 0.0514, 0.4542, 0.5729], ["O", 0.1357, 0.4417, 0.3448], ["O", 0.8224, 0.6721, 0.6015], ["Mg", 0.8388, 0.54, 0.2837], ["O", 0.924, 0.2652, 0.4428], ["Mg", 0.784, 0.8077, 0.5687], ["Mg", 0.7476, 0.6705, 0.452], ["Mg", 0.4882, 0.9963, 0.5963], ["Mg", 0.2022, 0.802, 0.5906], ["Ga", 0.6298, 0.568, 0.3475], ["Mg", 0.5957, 0.3852, 0.4736], ["O", 0.9213, 0.77, 0.4161], ["Mg", 0.3668, 0.4786, 0.8547], ["O", 0.5928, 0.6883, 0.5979], ["Ga", 0.8816, 0.5799, 0.5654], ["Ga", 0.7938, 0.9276, 0.8108], ["Mg", 0.7859, 0.0255, 0.2796], ["Mg", 0.0093, 0.9304, 0.4614], ["O", 0.5433, 0.3752, 0.6032], ["Mg", 0.3121, 0.0125, 0.4925], ["O", 0.348, 0.856, 0.241], ["O", 0.8775, 0.1795, 0.3395], ["O", 0.125, 0.9477, 0.5211], ["Mg", 0.0541, 0.8379, 0.8596], ["O", 0.6611, 0.1636, 0.6131], ["Mg", 0.596, 0.1285, 0.6866], ["Ga", 0.4441, 0.3071, 0.2985], ["Mg", 0.6565, 0.5767, 0.6433], ["O", 0.9957, 0.7066, 0.2431], ["O", 0.7169, 0.74, 0.6918], ["Ga", 0.3932, 0.3148, 0.5577], ["Mg", 0.5616, 0.3909, 0.7907], ["O", 0.5069, 0.1998, 0.25], ["O", 0.437, 0.4674, 0.325], ["Mg", 0.2219, 0.392, 0.4916], ["Ga", 0.552, 0.8012, 0.8566], ["O", 0.1428, 0.5011, 0.511], ["O", 0.894, 0.4434, 0.607], ["Mg", 0.5578, 0.6269, 0.739], ["O", 0.6209, 0.9307, 0.3232], ["Ga", 0.1376, 0.6514, 0.4877], ["Mg", 0.3661, 0.0768, 0.7643], ["O", 0.6201, 0.986, 0.4234], ["O", 0.4935, 0.0182, 0.5184], ["O", 0.1499, 0.9508, 0.3099], ["Mg", 0.088, 0.3544, 0.8438], ["O", 0.0831, 0.6871, 0.8362], ["Ga", 0.6226, 0.8171, 0.6551], ["Mg", 0.1147, 0.1024, 0.3044], ["Ga", 0.0722, 0.9873, 0.7631], ["Mg", 0.9853, 0.4301, 0.6736], ["O", 0.2436, 0.9938, 0.8613], ["Ga", 0.2834, 0.1693, 0.8487], ["Mg", 0.6908, 0.3287, 0.584], ["O", 0.3282, 0.4199, 0.4287], ["O", 0.7946, 0.9421, 0.6203], ["Mg", 0.2787, 0.2171, 0.431], ["O", 0.1026, 0.1951, 0.474], ["Ga", 0.6933, 0.2411, 0.2593], ["Mg", 0.9606, 0.833, 0.2783], ["O", 0.4264, 0.4567, 0.7855], ["O", 0.814, 0.088, 0.7802], ["O", 0.9188, 0.9717, 0.2925], ["Mg", 0.8354, 0.845, 0.366], ["O", 0.3489, 0.4519, 0.55], ["O", 0.2216, 0.773, 0.6647], ["O", 0.5031, 0.0137, 0.7759], ["O", 0.9686, 0.02, 0.7201], ["O", 0.0936, 0.663, 0.3314], ["O", 0.094, 0.3043, 0.7711], ["O", 0.2809, 0.7262, 0.7639], ["O", 0.2815, 0.8147, 0.4758], ["Ga", 0.1376, 0.7201, 0.7284], ["Mg", 0.9489, 0.3759, 0.3208], ["O", 0.8145, 0.6838, 0.3191], ["O", 0.1562, 0.491, 0.6319], ["Ga", 0.4265, 0.8332, 0.5129], ["Ga", 0.9509, 0.1868, 0.5033], ["Ga", 0.7015, 0.0862, 0.3656], ["O", 0.9787, 0.5599, 0.7216], ["O", 0.4015, 0.2093, 0.3592], ["O", 0.2226, 0.0223, 0.426], ["O", 0.8894, 0.9979, 0.414], ["O", 0.8561, 0.39, 0.2579], ["Mg", 0.4732, 0.8494, 0.3763], ["Mg", 0.1567, 0.3096, 0.6309], ["Ga", 0.1777, 0.6058, 0.3753], ["O", 0.4205, 0.1296, 0.6937], ["O", 0.2324, 0.2074, 0.5923], ["Ga", 0.2625, 0.3279, 0.7531], ["O", 0.2347, 0.5342, 0.854], ["O", 0.9988, 0.2681, 0.5681], ["O", 0.5607, 0.9415, 0.6717], ["O", 0.6363, 0.1858, 0.3311], ["O", 0.8892, 0.6705, 0.8895], ["O", 0.6451, 0.7107, 0.3915], ["Mg", 0.505, 0.9838, 0.2803], ["O", 0.7553, 0.4846, 0.8075], ["H", 0.005, 0.6922, 0.2071], ["H", 0.4715, 0.1776, 0.2153], ["H", 0.2806, 0.2757, 0.2294], ["H", 0.3473, 0.8295, 0.2059], ["H", 0.5464, 0.641, 0.9165], ["H", 0.6953, 0.0764, 0.872], ["H", 0.7996, 0.6578, 0.8864], ["H", 0.841, 0.3159, 0.8669]]}, "structure_after_r2scan": {"lattice_angstrom": [[11.424, 0.0, 0.0], [-5.712, 9.894, 0.0], [0.0, 0.0, 25.916]], "sites_fractional": [["W", 0.0835, 0.5411, 0.055], ["Se", 0.7514, 0.2087, 0.9906], ["Se", 0.7503, 0.2092, 0.1198], ["W", 0.2511, 0.8755, 0.0545], ["Se", 0.9174, 0.5414, 0.9907], ["Se", 0.9168, 0.5413, 0.1196], ["W", 0.0836, 0.0422, 0.0553], ["Se", 0.7498, 0.709, 0.9915], ["Se", 0.7506, 0.7083, 0.1198], ["W", 0.249, 0.3733, 0.0557], ["Se", 0.9165, 0.0416, 0.9908], ["Se", 0.9169, 0.042, 0.1202], ["W", 0.4169, 0.7086, 0.0552], ["Se", 0.0834, 0.3741, 0.9907], ["Se", 0.0829, 0.3749, 0.1201], ["W", 0.4172, 0.2089, 0.055], ["Se", 0.0834, 0.8754, 0.9908], ["Se", 0.0845, 0.8752, 0.1191], ["W", 0.5831, 0.5414, 0.0555], ["Se", 0.2499, 0.2079, 0.9908], ["Se", 0.2505, 0.2077, 0.1201], ["W", 0.75, 0.8757, 0.0557], ["Se", 0.4142, 0.5392, 0.9917], ["Se", 0.4163, 0.5414, 0.1199], ["W", 0.5847, 0.0424, 0.0552], ["Se", 0.2503, 0.7079, 0.9902], ["Se", 0.2498, 0.7084, 0.1191], ["W", 0.7505, 0.3751, 0.055], ["Se", 0.4186, 0.0428, 0.9903], ["Se", 0.4176, 0.0423, 0.1192], ["W", 0.917, 0.7079, 0.055], ["Se", 0.5837, 0.3757, 0.9904], ["Se", 0.5841, 0.3754, 0.1196], ["W", 0.9168, 0.2084, 0.0555], ["Se", 0.5837, 0.8751, 0.9909], ["Se", 0.5833, 0.8755, 0.1201], ["O", 0.4243, 0.8588, 0.8672], ["O", 0.7409, 0.9632, 0.8764], ["Ga", 0.181, 0.0514, 0.5826], ["O", 0.2504, 0.3168, 0.8715], ["O", 0.3884, 0.8068, 0.5817], ["Mg", 0.6679, 0.1367, 0.4775], ["O", 0.9478, 0.4192, 0.8621], ["Ga", 0.324, 0.046, 0.3609], ["O", 0.666, 0.4965, 0.4047], ["O", 0.5967, 0.5713, 0.4909], ["O", 0.97, 0.2672, 0.6712], ["O", 0.4758, 0.7108, 0.6938], ["Mg", 0.3353, 0.691, 0.6459], ["Ga", 0.2655, 0.7175, 0.8353], ["Ga", 0.6987, 0.1683, 0.7896], ["Mg", 0.4608, 0.3293, 0.6728], ["Mg", 0.9661, 0.6653, 0.3778], ["O", 0.5311, 0.7669, 0.4915], ["Mg", 0.4883, 0.8645, 0.7403], ["O", 0.9672, 0.9378, 0.8199], ["Mg", 0.8002, 0.4868, 0.7368], ["Mg", 0.2302, 0.8357, 0.2887], ["O", 0.6795, 0.2855, 0.4373], ["O", 0.4238, 0.262, 0.4984], ["O", 0.5481, 0.6678, 0.8842], ["Mg", 0.8808, 0.4194, 0.4378], ["Ga", 0.6639, 0.346, 0.3694], ["O", 0.0888, 0.9548, 0.6396], ["O", 0.2474, 0.1783, 0.778], ["Ga", 0.2914, 0.4292, 0.3616], ["O", 0.3665, 0.6799, 0.3931], ["O", 0.2945, 0.2568, 0.2611], ["Mg", 0.8346, 0.1498, 0.6071], ["O", 0.0753, 0.6858, 0.5492], ["Mg", 0.9148, 0.9121, 0.6681], ["Mg", 0.7434, 0.9371, 0.4658], ["Ga", 0.5254, 0.6347, 0.539], ["O", 0.0579, 0.5965, 0.4284], ["O", 0.8623, 0.4605, 0.3615], ["O", 0.6782, 0.1677, 0.8622], ["O", 0.1831, 0.9271, 0.7453], ["O", 0.699, 0.0962, 0.2367], ["O", 0.6525, 0.4504, 0.3018], ["O", 0.4743, 0.2385, 0.8265], ["O", 0.172, 0.2356, 0.3666], ["Mg", 0.2641, 0.9897, 0.6705], ["Ga", 0.926, 0.5711, 0.8465], ["O", 0.6259, 0.8237, 0.7897], ["O", 0.8301, 0.8479, 0.4991], ["Ga", 0.9707, 0.1991, 0.7338], ["Ga", 0.0075, 0.1973, 0.3985], ["O", 0.7892, 0.0882, 0.5185], ["Mg", 0.4918, 0.6291, 0.4322], ["O", 0.6247, 0.4811, 0.7135], ["O", 0.7877, 0.4677, 0.5175], ["Mg", 0.4632, 0.0539, 0.8567], ["O", 0.3949, 0.94, 0.3386], ["O", 0.3282, 0.0183, 0.5964], ["O", 0.3084, 0.3607, 0.6877], ["O", 0.7421, 0.2897, 0.7372], ["Ga", 0.0654, 0.4745, 0.5738], ["O", 0.15, 0.4584, 0.3456], ["O", 0.8374, 0.693, 0.6025], ["Mg", 0.853, 0.5542, 0.2826], ["O", 0.9385, 0.284, 0.4419], ["Mg", 0.8014, 0.831, 0.5705], ["Mg", 0.7642, 0.6882, 0.4529], ["Mg", 0.5035, 0.0192, 0.596], ["Mg", 0.2181, 0.8206, 0.592], ["Ga", 0.6487, 0.5874, 0.3475], ["Mg", 0.6105, 0.4043, 0.4734], ["O", 0.939, 0.7883, 0.4176], ["Mg", 0.3859, 0.507, 0.8594], ["O", 0.6087, 0.7127, 0.599], ["Ga", 0.8961, 0.602, 0.5654], ["Ga", 0.8118, 0.956, 0.8127], ["Mg", 0.8117, 0.0448, 0.2799], ["Mg", 0.0173, 0.9465, 0.4633], ["O", 0.56, 0.4005, 0.6049], ["Mg", 0.33, 0.0334, 0.4922], ["O", 0.3677, 0.8724, 0.2374], ["O", 0.898, 0.1958, 0.3389], ["O", 0.1441, 0.9796, 0.5195], ["Mg", 0.0716, 0.8649, 0.8623], ["O", 0.6762, 0.1869, 0.6131], ["Mg", 0.6127, 0.1542, 0.6867], ["Ga", 0.4662, 0.3324, 0.295], ["Mg", 0.6722, 0.6012, 0.6445], ["O", 0.0049, 0.7194, 0.2408], ["O", 0.7341, 0.7654, 0.6933], ["Ga", 0.4102, 0.3397, 0.559], ["Mg", 0.5787, 0.4176, 0.7927], ["O", 0.5361, 0.2396, 0.2431], ["O", 0.4519, 0.4856, 0.3248], ["Mg", 0.2371, 0.416, 0.4927], ["Ga", 0.5697, 0.833, 0.8588], ["O", 0.1556, 0.5231, 0.5119], ["O", 0.91, 0.467, 0.6075], ["Mg", 0.5751, 0.6535, 0.7411], ["O", 0.6461, 0.9452, 0.3234], ["Ga", 0.1481, 0.6716, 0.4873], ["Mg", 0.3832, 0.1031, 0.7649], ["O", 0.6385, 0.0057, 0.4229], ["O", 0.5084, 0.0367, 0.5183], ["O", 0.1818, 0.9766, 0.3085], ["Mg", 0.1059, 0.3827, 0.8459], ["O", 0.101, 0.7147, 0.8374], ["Ga", 0.6393, 0.8419, 0.6564], ["Mg", 0.1379, 0.1223, 0.3053], ["Ga", 0.0894, 0.0138, 0.7653], ["Mg", 0.0026, 0.4565, 0.6746], ["O", 0.2589, 0.0217, 0.8651], ["Ga", 0.3002, 0.1966, 0.8504], ["Mg", 0.7055, 0.3523, 0.5844], ["O", 0.3437, 0.439, 0.4301], ["O", 0.8109, 0.9668, 0.6215], ["Mg", 0.2892, 0.2355, 0.4357], ["O", 0.1182, 0.219, 0.4746], ["Ga", 0.7087, 0.2529, 0.2573], ["Mg", 0.9873, 0.8508, 0.2806], ["O", 0.4434, 0.4841, 0.7891], ["O", 0.8313, 0.1164, 0.7825], ["O", 0.9434, 0.9895, 0.2933], ["Mg", 0.853, 0.8641, 0.3667], ["O", 0.3654, 0.4762, 0.5506], ["O", 0.238, 0.7963, 0.6664], ["O", 0.5175, 0.0381, 0.778], ["O", 0.985, 0.0471, 0.7228], ["O", 0.1135, 0.6862, 0.3312], ["O", 0.1118, 0.3321, 0.7735], ["O", 0.2982, 0.7511, 0.766], ["O", 0.2951, 0.8331, 0.4759], ["Ga", 0.1551, 0.7458, 0.7305], ["Mg", 0.9623, 0.3908, 0.3205], ["O", 0.8392, 0.7036, 0.3213], ["O", 0.1719, 0.5144, 0.6325], ["Ga", 0.4393, 0.8512, 0.5133], ["Ga", 0.965, 0.2094, 0.5035], ["Ga", 0.7215, 0.1041, 0.3649], ["O", 0.9956, 0.5849, 0.7237], ["O", 0.4435, 0.2352, 0.3551], ["O", 0.2575, 0.0511, 0.4238], ["O", 0.9078, 0.0171, 0.4153], ["O", 0.8712, 0.4032, 0.2562], ["Mg", 0.4954, 0.864, 0.3766], ["Mg", 0.1731, 0.3328, 0.6327], ["Ga", 0.1921, 0.6233, 0.3757], ["O", 0.436, 0.1538, 0.6942], ["O", 0.2512, 0.232, 0.5947], ["Ga", 0.2806, 0.3563, 0.7557], ["O", 0.2532, 0.5623, 0.857], ["O", 0.0131, 0.2891, 0.5688], ["O", 0.5799, 0.9675, 0.6735], ["O", 0.6581, 0.2023, 0.3288], ["O", 0.9072, 0.6957, 0.8912], ["O", 0.6618, 0.7292, 0.3915], ["Mg", 0.5289, 0.9852, 0.2782], ["O", 0.7727, 0.5122, 0.8093], ["H", 0.0193, 0.7067, 0.2053], ["H", 0.477, 0.176, 0.2176], ["H", 0.2906, 0.3264, 0.2415], ["H", 0.3599, 0.8342, 0.2039], ["H", 0.6054, 0.6847, 0.9138], ["H", 0.7127, 0.1082, 0.8742], ["H", 0.8188, 0.685, 0.8867], ["H", 0.8576, 0.342, 0.8679]]}, "definitions": "The barrier for holes is the channel's valence edge less the insulator's, and that for electrons is the insulator's conduction edge less the channel's. By our own rule, the glass's valence edge passes over one filled level for every 20 anions, which in oxides usually puts it 0.2 to 0.7 eV under the highest, and with nitrogen can put it further. Its conduction edge passes over up to as many empty levels that are spread over fewer than ten atoms.", "run_times": ["r²SCAN and HSE06 on the channel in our DFT code, 2 runs (3 to 12 atoms): 24 to 45 s each on 16 vCPUs (AMD EPYC, Intel Xeon).", "melt, quench and vibrations of the glass with PET-MAD, 6 runs (132 atoms): 2,598 to 3,046 s each on 4 vCPUs (AMD EPYC).", "r²SCAN relaxation of the glass in our DFT code, 6 runs (132 atoms): 172 to 951 s each on 16 vCPUs (AMD EPYC, Intel Xeon).", "levels of the glass in our DFT code, once with HSE06 and twice with dielectric-dependent PBE0, 6 runs (132 atoms): 370 to 1,791 s each on 16 vCPUs (AMD EPYC, Intel Xeon).", "melt and quench of the film with PET-MAD, 16 runs (166 atoms): 1,949 to 3,165 s each on 4 vCPUs (AMD EPYC).", "relaxation of the sheet on the film with PET-MAD and D3, 16 runs (202 atoms): 520 to 749 s each on 4 vCPUs (AMD EPYC).", "r²SCAN+rVV10 relaxation of the stack in our DFT code, 16 runs (202 atoms): 81 to 193 s each on 16 vCPUs (AMD EPYC, Intel Xeon)."]}